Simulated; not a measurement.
{"formula": "PdCuAg2", "space_group": "F-43m", "property": "orbital make-up of the electronic states", "method": {"name": "r²SCAN, with Löwdin's projections of the states", "program": "our DFT code", "known_error": "In our tests on 61 crystals, our DFT code and VASP agreed within 0.05 eV on a centre and 1 point on a share nine times in ten, but another choice of orbitals often changes a share by 10 to 60% of itself, and typically moves a centre by 0.1 eV, or by 0.3 for an early metal's d and 0.7 for a metal's p."}, "notes": ["Our DFT code projects the states on free atoms' orbitals, made orthogonal by Löwdin's method, and our own script averages over energy, so counts and shares are approximate.", "A shell's centre is the mean energy of the middle 80% of its filled states, over all its element's atoms, and its marks are the means around their 10% and 90% points. Its count includes its share of the bonds, so a formally empty shell has one too.", "Energies are from the Fermi level, and states are counted down to −12 eV. A shell may have gaps between its marks, so its centre is a mean and needn't be a level. Weight in a distant band can pull a mark far out, and the centre too.", "Densities of states are of both spins, and are converged to about 5%, except beside narrow peaks and in dips. Those at the Fermi level are averaged over about 0.1 eV, so beside a steep edge they take in its tail."], "caution": "Some of these results are doubtful; see the notes after them.", "structure": {"cell": {"a": 6.258}, "sites": [["Pd", "4a", 0, 0, 0], ["Cu", "4c", 0.25, 0.25, 0.25], ["Ag", "4b", 0.5, 0.5, 0.5], ["Ag", "4d", 0.75, 0.75, 0.75]], "relaxed_in": "r²SCAN", "starting_structure": "a calculated one from the Open Quantum Materials Database"}, "values": {"filled_shells": {"Pd 4d": {"electrons_per_atom": 9.6, "centre_eV": -2.43, "lower_mark_eV": -4.8, "upper_mark_eV": -1.3}, "Cu 3d": {"electrons_per_atom": 9.8, "centre_eV": -2.19, "lower_mark_eV": -3.6, "upper_mark_eV": -1.4}, "Ag 4d": {"electrons_per_atom": 9.9, "centre_eV": -4.8, "lower_mark_eV": -6.0, "upper_mark_eV": -2.8}}, "states_at_the_fermi_level_per_eV_per_atom": 0.27, "mean_states_per_eV_per_atom_in_ranges_from_the_fermi_level": {"−1.5 to 0 eV": 0.84, "−0.3 to 0 eV": 0.27, "0 to 0.3 eV": 0.27, "0 to 1.5 eV": 0.28}, "shares_at_the_fermi_level_percent": {"Pd 4d": 22, "Ag 4d": 8, "Cu 3d": 8, "the rest": 62}, "states_at_the_fermi_level_per_eV_per_atom_of_its_element": {"Pd 4d": 0.23, "Cu 3d": 0.082, "Ag 4d": 0.043}}, "ground_state": {"method": "r²SCAN", "program": "our DFT code", "energy_above_hull_meV_per_atom": 99, "magnetic_order": "none"}, "notes_on_the_results": {"notes": ["Within 1.5 eV of the Fermi level the density of states, per eV and atom and averaged over about 0.1 eV, is highest (3.40) at −1.40 eV. It stays above half of that from −2.48 to −1.23 eV, which reaches beyond those 1.5 eV. Within 1.5 eV of the Fermi level it is lowest (0.17) at −0.95 eV.", "The rest of the states lies in shells that aren't named, such as most elements' outer s, or in no orbital, as between the atoms. At the Fermi level it is so large that the named shells are a poor description. Most metals' empty p shells aren't projected on, so their neighbours' counts and shares take in part of that weight."]}, "run_times": {"this_property": ["Our DFT code, r²SCAN single point with density of states (4 atoms, 10×10×10 k-mesh, 18×18×18 k-mesh for the density of states): 16 s on 4 vCPUs (Intel Xeon)."]}}